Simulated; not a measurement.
{"formula": "FrPbBiCl6", "space_group": "P312", "property": "orbital make-up of the electronic states", "method": {"name": "r²SCAN+rVV10, with Löwdin's projections of the states", "program": "our DFT code", "known_error": "In our tests on 61 crystals, our DFT code and VASP agreed within 0.05 eV on a centre and 1 point on a share nine times in ten, but another choice of orbitals often changes a share by 10 to 60% of itself, and typically moves a centre by 0.1 eV, or by 0.3 for an early metal's d and 0.7 for a metal's p."}, "notes": ["Our DFT code projects the states on free atoms' orbitals, made orthogonal by Löwdin's method, and our own script averages over energy, so counts and shares are approximate.", "A shell's centre is the mean energy of the middle 80% of its filled states, over all its element's atoms, and its marks are the means around their 10% and 90% points. Its count includes its share of the bonds, so a formally empty shell has one too.", "Energies are from the valence-band top, and states are counted down to −17 eV. A shell may have gaps between its marks, so its centre is a mean and needn't be a level. Weight in a distant band can pull a mark far out, and the centre too.", "The shares of the highest filled and the lowest empty state are means over any states that are degenerate with them. Those within 0.3 eV can differ, since a flatter band nearby can outweigh that state.", "The rest of the states lies in shells that aren't named, such as most elements' outer s, or in no orbital, as between the atoms. Most metals' empty p shells aren't projected on, so their neighbours' counts and shares take in part of that weight.", "These states are calculated without spin–orbit coupling, which would split Bi 6p and Pb 6p.", "The remaining notes are on the crystal's structure and ground state.", "Nearly all the compounds of Fr from which the hull is built are copies of like elements' compounds, so a missing competing phase is likelier than usual.", "Without spin–orbit coupling, the gap in r²SCAN+rVV10 of a compound of Pb, Bi or Po can be far wider than the real one, as it is in PbTe and Bi₂Te₃.", "With spin–orbit coupling a gap in r²SCAN+rVV10 is usually too narrow, so it needn't be nearer the real one than the gap without."], "values": {"filled_shells": {"Pb 6s": {"electrons_per_atom": 2.0, "centre_eV": -5.56, "lower_mark_eV": -7.2, "upper_mark_eV": 0.0}, "Pb 6p": {"electrons_per_atom": 1.2, "centre_eV": null, "lower_mark_eV": null, "upper_mark_eV": -1.8}, "Bi 6s": {"electrons_per_atom": 2.0, "centre_eV": -8.72, "lower_mark_eV": -12.6, "upper_mark_eV": -1.2}, "Bi 6p": {"electrons_per_atom": 1.8, "centre_eV": null, "lower_mark_eV": null, "upper_mark_eV": -2.8}, "Cl 3p": {"electrons_per_atom": 5.5, "centre_eV": -1.56, "lower_mark_eV": -3.2, "upper_mark_eV": -0.6}}, "shares_within_0.3_eV_of_the_valence_band_top_percent": {"Cl 3p": 81, "Pb 6s": 11, "Bi 6s": 7, "the rest": 1}, "shares_within_0.3_eV_of_the_conduction_band_bottom_percent": {"Bi 6p": 43, "Pb 6p": 29, "Cl 3p": 13, "the rest": 15}, "shares_of_the_highest_filled_state_percent": {"Cl 3p": 79, "Pb 6s": 17, "Bi 6s": 3, "the rest": 1}, "shares_of_the_lowest_empty_state_percent": {"Bi 6p": 37, "Pb 6p": 32, "Cl 3p": 9, "the rest": 22}}, "structure": {"cell": {"a": 7.366, "c": 7.393}, "sites": [["Fr", "1a", 0, 0, 0], ["Pb", "1d", "1/3", "2/3", 0.5], ["Bi", "1f", "2/3", "1/3", 0.5], ["Cl", "6l", 0.3915, 0.0171, 0.7186]], "relaxed_in": "r²SCAN+rVV10", "starting_structure": "a guess, made by putting other elements into another crystal's structure, with its cell estimated from like compounds, by learned potentials and a fit to DFT's volumes"}, "ground_state": {"method": "r²SCAN+rVV10", "program": "our DFT code", "energy_above_hull_meV_per_atom": 71, "magnetic_order": "none"}, "notes_on_the_results": {"notes": ["Part of Pb 6p lies far down, among the s bands, which pull its lower mark down to −14.0 eV, and can pull its centre too, which comes out at −4.14 eV, so neither is given as a value.", "Part of Bi 6p lies far down, among the s bands, which pull its lower mark down to −13.9 eV, and can pull its centre too, which comes out at −4.45 eV, so neither is given as a value."]}, "run_times": {"this_property": ["Our DFT code, r²SCAN+rVV10 single point with density of states (9 atoms, 4×4×4 k-mesh, 648-point k-mesh for the density of states): 36 s on 16 vCPUs (Intel Xeon)."]}}